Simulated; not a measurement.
{"formula": "Ba2La4CuPtO10", "space_group": "Cmmm", "property": "dielectric response", "method": {"name": "r²SCAN finite displacements for the vibrations and the Born charges, by forces and Berry phases, and HSE06 perturbation theory for the electronic permittivity, at 0 K, in its magnetic order", "program": "dft", "known_error": "In our tests of this method on magnetic insulators in which HSE06 gave a value, most of them with a U, the electronic permittivity was typically 5% from the measured one (12 crystals, whose mean errors reached 10%), and the static one typically 7% (15, many measured at room temperature, whose mean errors reached 21%)."}, "notes": ["Perturbation theory here doesn't take r²SCAN with spin, so the electronic permittivity is HSE06's, on the same structure.", "The indices and the reflectance, at normal incidence, hold well below the gap and above the vibrations, and the polarisability is by Clausius and Mossotti's relation. A single permittivity is a mean over directions, and the single index and the reflectance follow from the mean electronic permittivity. The principal indices are listed lowest first, and the birefringence is their spread.", "Tensors have x along a and y in the plane of a and b, and a Born tensor is that of the atom at its site's listed position, with a row for each direction of the field. An element's sites are numbered in the structure's order.", "The listed frequencies are harmonic, at Γ and transverse, with each degenerate set given once. Stability away from Γ wasn't calculated.", "The values leave out spin–orbit coupling.", "The remaining notes are on the crystal's structure and ground state.", "r²SCAN binds monovalent Cu in oxides too weakly against divalent Cu and the metal, by about 0.1 eV for each Cu atom in our test against measurement. So it makes Cu₂O unstable against CuO and Cu, though the real one is stable.", "r²SCAN can choose the wrong magnetic order, or give one to a crystal that really has none."], "caution": "The crystal's structure or ground state is in some doubt; see the notes after the results.", "values": {"static_permittivity": 27.7, "electronic_permittivity": 4.65, "ionic_permittivity": 23.0, "refractive_index": 2.16, "principal_refractive_indices": [2.126, 2.158, 2.182], "birefringence": 0.055, "reflectance_below_the_gap": 0.134, "electronic_polarisability_Å3_per_formula_unit": 36.6, "static_permittivity_tensor": [[30.8, 0, 0], [0, 27.8, 0], [0, 0, 24.4]], "electronic_permittivity_tensor": [[4.66, 0, 0], [0, 4.52, 0], [0, 0, 4.76]], "born_charges_e": [{"site": "Ba", "mean": 2.82, "tensor": [[2.88, -0.33, 0], [-0.17, 2.81, 0], [0, 0, 2.77]]}, {"site": "La1", "mean": 4.36, "tensor": [[5.05, 0, 0], [0, 3.98, 0], [0, 0, 4.04]]}, {"site": "La2", "mean": 4.36, "tensor": [[4.03, 0, 0], [0, 4.79, 0], [0, 0, 4.25]]}, {"site": "Cu", "mean": 1.54, "tensor": [[0.24, 0, 0], [0, 1.84, 0], [0, 0, 2.53]]}, {"site": "Pt", "mean": 0.72, "tensor": [[1.52, 0, 0], [0, -1.32, 0], [0, 0, 1.95]]}, {"site": "O1", "mean": -2.79, "tensor": [[-3.24, 0.39, 0], [-0.26, -3.05, 0], [0, 0, -2.09]]}, {"site": "O2", "mean": -2.54, "tensor": [[-2.15, 0, 0], [0, -2.67, -0.45], [0, -0.6, -2.79]]}, {"site": "O3", "mean": -2.4, "tensor": [[-2.66, 0, 0.82], [0, -1.72, 0], [1.12, 0, -2.82]]}], "infrared_active_frequencies_cm-1": [75, 80, 80, 85, 86, 95, 107, 128, 130, 145, 155, 175, 187, 206, 218, 231, 249, 292, 299, 305, 320, 331, 336, 391, 393, 490, 546, 569, 630], "permittivity_that_each_adds": [0.56, 0.63, 0.88, 0.99, 4.02, 2.22, 0.0, 3.06, 1.53, 0.01, 0.78, 0.17, 0.41, 0.21, 1.98, 1.76, 1.05, 0.54, 0.36, 0.43, 0.31, 0.08, 0.12, 0.01, 0.05, 0.19, 0.15, 0.33, 0.17], "other_optical_frequencies_cm-1": [78, 83, 103, 110, 111, 147, 148, 165, 192, 205, 213, 215, 231, 232, 283, 322, 331, 376, 403, 601, 647, 698], "highest_polar_longitudinal_frequency_cm-1": 683}, "structure": {"cell": {"a": 9.699, "b": 9.761, "c": 5.899}, "sites": [["Ba", "4e", 0.25, 0.25, 0], ["La", "4h", 0.1725, 0, 0.5], ["La", "4j", 0, 0.3229, 0.5], ["Cu", "2a", 0, 0, 0], ["Pt", "2b", 0.5, 0, 0], ["O", "4f", 0.25, 0.25, 0.5], ["O", "8n", 0, 0.1374, 0.2391], ["O", "8o", 0.3561, 0, 0.2441]], "relaxed_in": "r²SCAN", "starting_structure": "a calculated one from the Materials Project"}, "ground_state": {"method": "r²SCAN", "program": "dft", "energy_above_hull_meV_per_atom": 1, "magnetic_order": "ferromagnetic", "kind_of_order_is_decided_in_this_method": false}, "notes_on_the_results": {"notes": ["Of the 23.0 that the ions add to the mean permittivity, 4.02 comes from the vibration at 86 cm⁻¹ (kinetic energy 67% Ba, 15% Pt and 11% O), 3.06 from that at 128 cm⁻¹ (48% La and 40% Pt) and 2.22 from that at 95 cm⁻¹ (53% Pt and 36% La). The lowest vibration that adds 0.1 or more is at 75 cm⁻¹ (86% Ba), and adds 0.56. The polar vibrations' mean frequency, weighted by what each adds and taken over inverse squares, is 116 cm⁻¹.", "The lowest optical vibration's kinetic energy is 86% Ba, and the highest one's 99% O.", "The structure's symmetry forbids piezoelectricity.", "For comparison, the crystal was relaxed again and calculated wholly in PBEsol, with a U of 7 eV on Cu. Its volume there is 2.5% smaller. Its gap on the k-mesh is then 1.11 eV. That gives a mean electronic permittivity of 5.74 and a static one of 30.1, with the lowest vibration at 73 cm⁻¹. That relaxation, and any run in PBEsol with phonons or Berry phases, count in this record's times, but not in its values.", "The remaining notes are on the crystal's structure and ground state.", "The magnetic order is undecided, since the lowest states are too close to rank with confidence.", "The gap depends on the order: in r²SCAN and on the same k-points, another state, with opposed spins and no net moment, has a gap that is 0.05 eV wider.", "Without a U, the gap in r²SCAN of a compound with moments on an open d shell can be several times too narrow."]}, "run_times": {"this_property": ["r²SCAN finite-difference Γ-point phonons with their ground state (18 atoms, 48 k-points, spin-polarised): 3.7 min on 16 vCPUs (AMD EPYC).", "r²SCAN single point with Berry-phase polarisation, 23 runs (18 atoms, 5×5×5 k-mesh, spin-polarised): 16 to 52 s each on 16 vCPUs (AMD EPYC), summing to 11 min.", "HSE06 single point (18 atoms, 3×3×3 k-mesh, spin-polarised): 29 s on 16 vCPUs (AMD EPYC).", "HSE06 DFPT permittivity and Born charges with their ground state (18 atoms, 3×3×3 k-mesh, further k-points of its own for the field's response, spin-polarised): 4.5 min on 32 vCPUs (AMD EPYC).", "PBEsol+U single point, 5 runs (18 atoms, spin-polarised): from 10 s (24 k-points, light settings) to 37 s (144 k-points) on 4 vCPUs (AMD EPYC), summing to 91 s.", "PBEsol+U search for the lowest filling of the orbitals, 2 runs (18 atoms, 3×3×3 k-mesh, spin-polarised, light settings): 12 to 13 s each on 4 vCPUs (AMD EPYC).", "PBEsol+U relaxation (18 atoms, 32 k-points, spin-polarised, 6 steps): 34 s on 4 vCPUs (AMD EPYC).", "PBEsol+U single point with band energies, 2 runs (18 atoms, 144 k-points, spin-polarised): 19 s (bands at 43 k-points) and 26 s (bands at 55 k-points) on 16 vCPUs (AMD EPYC).", "PBEsol+U DFPT Γ-point phonons, permittivity and Born charges with their ground state (18 atoms, 96 k-points, further k-points of its own for the field's response, spin-polarised): 2.7 min on 16 vCPUs (AMD EPYC).", "Together these used 7.6 vCPU-hours."]}}